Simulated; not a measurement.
{"formula": "Bi2S6O21", "space_group": "P-1", "property": "electronic permittivity and Born charges", "method": {"name": "HSE06 perturbation theory, with the ions held, on the structure from r²SCAN", "program": "dft", "known_error": "In our tests of HSE06 on 19 crystals without moments, the electronic permittivity was typically 2% from the measured one, and at worst 35% too low."}, "notes": ["Those differ slightly, which adds to the error of any difference between the runs, and can by itself fail a check.", "The indices and the reflectance, at normal incidence, hold well below the gap and above the vibrations, and the polarisability is by Clausius and Mossotti's relation. A single permittivity is a mean over directions, and the single index and the reflectance follow from the mean electronic permittivity. The principal indices are listed lowest first, and the birefringence is their spread.", "Tensors have x along a and y in the plane of a and b, and a Born tensor is that of the atom at its site's listed position, with a row for each direction of the field. An element's sites are numbered in the structure's order.", "The structure's stability wasn't tested in HSE06.", "The values leave out spin–orbit coupling.", "The remaining notes are on the crystal's structure and ground state.", "With spin–orbit coupling a gap in r²SCAN is usually too narrow, so it needn't be nearer the real one than the gap without."], "caution": "Some of these results are doubtful; see the notes after them.", "values": {"electronic_permittivity": 2.86, "refractive_index": 1.69, "principal_refractive_indices": [1.659, 1.696, 1.718], "birefringence": 0.06, "reflectance_below_the_gap": 0.066, "electronic_polarisability_Å3_per_formula_unit": 35.8, "electronic_permittivity_tensor": [[2.86, -0.02, -0.04], [-0.02, 2.95, 0], [-0.04, 0, 2.77]], "born_charges_e": [{"site": "Bi1", "mean": 5.21, "tensor": [[4.83, 0.03, -0.24], [-0.18, 5.84, -0.11], [-0.11, 0.06, 4.95]]}, {"site": "Bi2", "mean": 5.22, "tensor": [[5.22, 0.1, -0.7], [0.22, 5.96, 0.22], [-0.34, -0.08, 4.48]]}, {"site": "S1", "mean": 4.12, "tensor": [[4.1, -0.57, 0.07], [0.15, 4.09, 0.7], [0.23, -1.1, 4.18]]}, {"site": "S2", "mean": 3.93, "tensor": [[4.42, 0.71, -0.27], [-0.49, 4.24, 0.32], [0.1, 0.11, 3.15]]}, {"site": "S3", "mean": 3.87, "tensor": [[3.49, 0.18, -0.19], [0.49, 4.0, 0.02], [-0.38, 0.05, 4.13]]}, {"site": "S4", "mean": 3.71, "tensor": [[3.54, -0.52, 0.2], [-0.52, 4.02, -0.45], [-0.17, 0.47, 3.56]]}, {"site": "S5", "mean": 3.95, "tensor": [[4.35, -0.45, 0.26], [0.42, 4.25, 0.25], [-0.04, -0.1, 3.24]]}, {"site": "S6", "mean": 4.0, "tensor": [[4.36, -0.09, 0.47], [-0.28, 3.7, -1.01], [-0.6, 0.52, 3.94]]}, {"site": "O1", "mean": -1.61, "tensor": [[-1.37, -0.67, -0.47], [-0.78, -1.91, -0.91], [-0.4, -0.8, -1.56]]}, {"site": "O2", "mean": -1.63, "tensor": [[-2.59, 0.61, 0.58], [0.93, -1.28, -0.41], [0.44, -0.27, -1.02]]}, {"site": "O3", "mean": -1.55, "tensor": [[-1.88, -0.6, -0.76], [-0.48, -1.19, -0.38], [-0.62, -0.36, -1.58]]}, {"site": "O4", "mean": -1.68, "tensor": [[-1.21, 0.16, 0.84], [0.16, -1.0, -0.51], [0.84, -0.06, -2.83]]}, {"site": "O5", "mean": -1.68, "tensor": [[-1.79, -0.67, -0.93], [-0.77, -1.55, -0.83], [-0.85, -0.51, -1.7]]}, {"site": "O6", "mean": -1.71, "tensor": [[-0.94, 0.04, -0.08], [-0.32, -2.66, 0.85], [0.09, 1.2, -1.55]]}, {"site": "O7", "mean": -1.61, "tensor": [[-1.12, 0.58, -0.46], [0.63, -2.29, 1.16], [-0.3, 0.65, -1.42]]}, {"site": "O8", "mean": -1.54, "tensor": [[-0.89, -0.07, 0.52], [-0.07, -0.93, 0.17], [0.34, 0.16, -2.81]]}, {"site": "O9", "mean": -1.67, "tensor": [[-0.92, -0.4, 0.36], [-0.47, -2.46, 0.97], [0.42, 0.99, -1.63]]}, {"site": "O10", "mean": -1.66, "tensor": [[-1.1, 0.05, -0.13], [0.37, -3.0, 0.27], [-0.19, 0.27, -0.89]]}, {"site": "O11", "mean": -1.15, "tensor": [[-0.85, 0.08, -0.09], [0.16, -0.91, -0.16], [0.11, -0.29, -1.68]]}, {"site": "O12", "mean": -1.64, "tensor": [[-2.45, -0.77, -0.54], [-1.0, -1.44, -0.38], [-0.4, -0.24, -1.03]]}, {"site": "O13", "mean": -1.81, "tensor": [[-2.73, 0.92, -0.73], [1.03, -1.38, 0.32], [-0.67, 0.29, -1.32]]}, {"site": "O14", "mean": -1.78, "tensor": [[-2.95, -1.33, -0.09], [-0.98, -1.61, -0.04], [-0.3, -0.1, -0.76]]}, {"site": "O15", "mean": -1.65, "tensor": [[-1.55, 1.01, 0.51], [0.87, -2.03, -0.72], [0.44, -0.82, -1.36]]}, {"site": "O16", "mean": -1.57, "tensor": [[-1.88, 0.53, 0.79], [0.39, -1.1, -0.35], [0.78, -0.35, -1.74]]}, {"site": "O17", "mean": -1.7, "tensor": [[-1.15, -0.35, 0.36], [-0.47, -2.14, 1.23], [0.61, 0.99, -1.81]]}, {"site": "O18", "mean": -1.7, "tensor": [[-2.81, 1.21, -0.02], [0.89, -1.51, 0], [0.14, -0.04, -0.77]]}, {"site": "O19", "mean": -1.72, "tensor": [[-1.77, 0.66, 1.07], [0.48, -1.23, -0.48], [0.98, -0.73, -2.15]]}, {"site": "O20", "mean": -1.35, "tensor": [[-1.29, -0.51, -0.35], [-0.34, -1.65, -0.19], [-0.2, -0.49, -1.1]]}, {"site": "O21", "mean": -1.6, "tensor": [[-1.06, 0.15, 0.02], [-0.04, -2.82, 0.44], [0.05, 0.57, -0.92]]}]}, "structure": {"cell": {"a": 6.623, "b": 10.239, "c": 11.66, "alpha": 90.78, "beta": 96.42, "gamma": 94.46}, "sites": [["Bi", "2i", 0.0821, 0.0927, 0.2639], ["Bi", "2i", 0.3326, 0.4138, 0.7196], ["S", "2i", 0.0812, 0.8112, 0.4512], ["S", "2i", 0.1413, 0.445, 0.2375], ["S", "2i", 0.172, 0.1672, 0.9297], ["S", "2i", 0.2023, 0.6686, 0.9063], ["S", "2i", 0.4268, 0.0694, 0.7733], ["S", "2i", 0.4586, 0.7022, 0.5398], ["O", "2i", 0.0028, 0.9106, 0.1304], ["O", "2i", 0.0054, 0.5087, 0.6904], ["O", "2i", 0.0236, 0.422, 0.1108], ["O", "2i", 0.0314, 0.8035, 0.569], ["O", "2i", 0.0747, 0.2476, 0.6344], ["O", "2i", 0.16, 0.9409, 0.42], ["O", "2i", 0.1761, 0.7761, 0.8259], ["O", "2i", 0.1834, 0.1666, 0.0529], ["O", "2i", 0.206, 0.2969, 0.8826], ["O", "2i", 0.2148, 0.3203, 0.2734], ["O", "2i", 0.2256, 0.703, 0.0254], ["O", "2i", 0.2433, 0.0081, 0.707], ["O", "2i", 0.2609, 0.7162, 0.442], ["O", "2i", 0.306, 0.5423, 0.2217], ["O", "2i", 0.3455, 0.5789, 0.8708], ["O", "2i", 0.3702, 0.0881, 0.9049], ["O", "2i", 0.3736, 0.6258, 0.6294], ["O", "2i", 0.4087, 0.0141, 0.2096], ["O", "2i", 0.4178, 0.3733, 0.5282], ["O", "2i", 0.4577, 0.1683, 0.426], ["O", "2i", 0.4846, 0.1992, 0.7338]], "relaxed_in": "r²SCAN", "starting_structure": "a calculated one from the Materials Project"}, "ground_state": {"method": "r²SCAN", "program": "dft", "energy_above_hull_meV_per_atom": 0, "magnetic_order": "none"}, "notes_on_the_results": {"notes": ["The field's k-mesh was a little too coarse. So HSE06's response is corrected by two thirds of the change that r²SCAN shows from that mesh to a converged one, since HSE06's electronic permittivity changed by about that share in our tests. Uncorrected, the mean electronic permittivity is 2.84.", "The remaining notes are on the crystal's structure and ground state.", "The ground state's band edges weren't searched for again with spin–orbit coupling, so its gap with that may be too wide.", "Without spin–orbit coupling, a wide gap in r²SCAN of an oxide of Bi is typically within about 10% of the measured edge of absorption."]}, "run_times": {"this_property": ["HSE06 single point (58 atoms, 4 k-points): 42 s on 16 vCPUs (AMD EPYC).", "HSE06 DFPT permittivity and Born charges with their ground state (58 atoms, 4 k-points): 24 min on 32 vCPUs (AMD EPYC).", "r²SCAN DFPT permittivity and Born charges with their ground state (58 atoms, 4 k-points): 3.1 min on 16 vCPUs (AMD EPYC).", "r²SCAN DFPT permittivity and Born charges with their ground state (58 atoms, 16 k-points, further k-points of its own for the field's response): 54 s on 16 vCPUs (AMD EPYC).", "Together these used 14 vCPU-hours."]}}